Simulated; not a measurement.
{"formula": "Zr2TiV", "space_group": "Fm-3m", "property": "optical response and colour of a metal", "method": {"name": "r²SCAN", "program": "dft", "known_error": "In our tests on 21 metals, its reflectance near 633 nm missed the measured one by 4 percentage points in the median, but by 19 to 28 in copper, TiN and AuAl₂, and in an earlier test by 38 in VN."}, "notes": ["The spectrum is that of independent particles, without local fields or spin–orbit coupling. The free electrons' damping isn't calculated, but taken as 0.1 eV. The transitions between bands are smeared by 0.1 eV, and their lifetimes, which would smooth peaks and dips, are left out.", "A reflectance is a flat surface's at normal incidence, and the colour is that of its mirror reflection in daylight. They and ε are means over polarisations. The film is free-standing and has that mean ε, and the sunlight is AM1.5G. The sphere is far smaller than the wavelength, and a value for a range is a mean over photon energy. The dip is the lowest clear local minimum from 390 to 750 nm, and its place is only rough.", "These are the figures of the magnetic order that is given, and can change much with that order. The plasma energy and colour can be far off if the moments are false.", "The lowest plasmon is taken as the first energy at which ε₁ rises through zero with an ε₂ under 2, or under 5 if that zero is sharp. The strongest peak of energy loss can lie far higher. Over 8 eV ε₁ often grazes zero, so the plasmon can be many eV wide, and another zero could have counted. Its energy hasn't been tested against measurement.", "The remaining notes are on the crystal's structure and ground state.", "r²SCAN can give a metal moments that are too large, or that the real one lacks, and can choose the wrong order."], "values": {"unscreened_plasma_energy_of_free_electrons_eV": 4.05, "lowest_plasmon_eV": 9.55, "interband_onset_eV": null, "reflectance_percent": {"450 nm": 48, "550 nm": 44, "633 nm": 48, "650 nm": 49}, "permittivity_at_633_nm": {"ε1": 1.8, "ε2": 16}, "dip_in_reflectance": {"wavelength_nm": 520, "reflectance_percent": 43}, "interband_ε2": {"0.5 eV": 30, "0.75 eV": 24, "1 eV": 21, "1.25 eV": 25, "1.5 eV": 25, "2 eV": 15, "3 eV": 17, "5 eV": 9.4}, "colour_CIELAB": {"L*": 73, "a*": 4, "b*": -4, "C*": 5}, "sunlight_absorbed_by_an_opaque_piece_percent": 47, "daylight_through_a_10_nm_film_percent": 30, "absorption_of_a_small_sphere_in_water_um2_per_um3": {"400 to 700 nm": 13, "700 to 1350 nm": 5.8}, "mean_interband_ε2_from_800_to_2500_nm": 24}, "structure": {"cell": {"a": 6.855}, "sites": [["Zr", "8c", 0.25, 0.25, 0.25], ["Ti", "4a", 0, 0, 0], ["V", "4b", 0.5, 0.5, 0.5]], "relaxed_in": "r²SCAN", "starting_structure": "a calculated one from the Alexandria database"}, "ground_state": {"method": "r²SCAN", "program": "dft", "energy_above_hull_meV_per_atom": 0, "magnetic_order": "ferrimagnetic"}, "notes_on_the_results": {"notes": ["The mean ε₁ first rises through zero at 0.92 eV, but with an ε₂ of 23 that is too damped to count as a plasmon. The lowest zero that is sharp, or has little loss, is the plasmon at 9.55 eV.", "Up to 8 eV, the mean ε₂ of the transitions between bands has local peaks of 18 at 2.8 eV and 3.8 at 7.7 eV. It is already over 1 at 0.3 eV, the lowest energy that is looked at, so no onset is given. A clear window, in which it stays under 1 just above the plasmon, is looked for only where the plasmon lies under 5 eV.", "The absorption of a small sphere of it in water has no strong, clear peak between 0.5 and 5 eV, but rises to 56 μm² per μm³ by 5 eV. The sphere's plasmon needs ε₁ near −3.5 and a small ε₂."]}, "run_times": {"this_property": ["r²SCAN single point with independent-particle optics (4 atoms, 14×14×14 k-mesh, 69 bands, k·p interpolation between the k-points, spin-polarised): 56 s on 4 vCPUs (Intel Xeon)."]}}